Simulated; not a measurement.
{"formula": "Pd3Si", "space_group": "Pnma", "property": "relaxed structure and ground state", "method": {"name": "vdW-DF-cx", "program": "VASP 6.6.1", "in_general": "The crystal is relaxed with density functional theory in VASP, a plane-wave PAW code, using vdW-DF-cx, a nonlocal van der Waals functional, with spin. DFT starts from a learned potential's guess (PET-MAD or PET-OMat) where that lies near the starting structure, and from the starting structure too where the guess goes far. A few collinear magnetic orders are tried wherever a moment survives, and the relaxation keeps the starting symmetry unless such an order lowers it. All this is at 0 K, for perfectly ordered crystals, without zero-point energy, spin–orbit coupling or a Hubbard U. VASP gives the energies, forces and stresses, and our own optimiser moves the atoms and the cell, with the stress corrected for the finite cutoff."}, "values": {"volume_Å3_per_atom": 14.31, "density_g_per_cm3": 10.08, "formation_energy_eV_per_atom": -0.616, "band_gap_eV": 0.0, "magnetic_order": "none"}, "structure": {"cell": {"a": 5.717, "b": 7.567, "c": 5.292}, "sites": [["Pd", "4c", 0.0041, 0.25, 0.0918], ["Pd", "8d", 0.1829, 0.0487, 0.681], ["Si", "4c", 0.4016, 0.25, 0.9726]], "relaxed_in": "vdW-DF-cx", "starting_structure": "a calculated one from the Materials Project", "before_relaxation": {"space_group": "Pnma", "cell": {"a": 5.823, "b": 7.556, "c": 5.292}, "sites": [["Pd", "4c", 0.0054, 0.25, 0.0965], ["Pd", "8d", 0.1783, 0.0521, 0.6769], ["Si", "4c", 0.394, 0.25, 0.9701]]}}, "notes_on_the_results": {"notes": ["Relaxed Pd₃Si: space group Pnma, 16 atoms in the primitive cell, 14.31 Å³ per atom, 10.08 g/cm³", "Neighbours: Pd1 has 2 Si at 2.36 and 2.38 Å (120° apart) and 8 Pd at 2.77 to 2.92 Å. Pd2 has 3 Si (1 at 2.36, 1 at 2.50 and 1 at 2.56 Å) and 10 Pd at 2.77 to 3.05 Å. Si has 8 Pd at 2.36 to 2.56 Å. The shortest Si–Si distance is 3.70 Å.", "DFT ends in this structure both from the starting structure and from a learned potential's guess.", "Formation energy: −0.616 eV per atom, from fcc Pd (space group Fm-3m) and Si (space group Fd-3m).", "Magnetism: no moments. No lower state came from starting with parallel spins.", "Band gap (vdW-DF-cx): none, as the valence and conduction bands overlap, by at least 0.65 eV. The density of states at the Fermi level, averaged over about 0.1 eV, is 0.20 per eV per atom."]}, "run_times": {"this_calculation": ["VASP, vdW-DF-cx single point, 6 runs (16 atoms): from 83 s to 2.8 min (both of those: 24 k-points, spin-polarised, light settings) on 32 vCPUs (AMD EPYC), summing to 13 min.", "The learned potential PET-OMat, finite-difference Hessian to precondition DFT's relaxation, 3 runs (16 atoms): 9 to 13 s each on 4 vCPUs (AMD EPYC), summing to 32 s.", "VASP, vdW-DF-cx relaxation, 3 runs (16 atoms): from 4.5 min (36 k-points, 5 steps) to 29 min (80 k-points, 10 steps) on 32 vCPUs (AMD EPYC), summing to 40 min.", "VASP, vdW-DF-cx single point with band energies (16 atoms, 200 k-points, bands at 456 k-points): 14 min on 32 vCPUs (AMD EPYC).", "Together these used 36 vCPU-hours."]}}